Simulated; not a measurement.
{"formula": "Cu3Sn", "space_group": "Cmcm", "property": "Mössbauer parameters", "of": {"nucleus": "119Sn"}, "method": {"name": "r²SCAN", "program": "dft", "known_error": "In our tests its isomer shifts missed 27 measured ones by 0.12 mm/s on average, and its splittings were typically a quarter off, and too large for tin(II)."}, "notes": ["The parameters are for atoms at rest. The splitting has the sign of eQVzz, for the excited nucleus's tabulated quadrupole moment Q of −132 mb (Stone, IAEA, INDC(NDS)-0833, 2021). A site's number counts its element's sites in the structure's order.", "The isomer shift is against CaSnO₃ or SnO₂, from the density at the nucleus by a straight line that is fitted to measured shifts. How well it ranks similar crystals hasn't been tested.", "Spin–orbit coupling is left out, which can move the gradients at and beside Sn. In our tests it moved some heavy elements' by next to nothing, and Bi's in Bi₂Se₃ by over half.", "Where the asymmetry is near 1, the signs and Vzz's axis say little.", "The remaining notes are on the crystal's structure and ground state.", "r²SCAN puts grey tin, the reference for Sn, about 0.1 eV per atom too far below white tin, the metal (against the real difference in Mehl et al., arXiv:2010.07168). So a metal's formation energy can be about 0.1 eV too high for each Sn atom, as our fit to measured intermetallics also finds, with a wide scatter. That changes its energy above the hull only where elemental Sn is a competing phase."], "values": {"sites": {"Sn1": {"isomer_shift_mm_per_s": 1.62, "quadrupole_splitting_mm_per_s": 0.16, "Vzz_1e21_V_per_m2": -1.8, "asymmetry": 0.57, "Vzz_axis": "along c"}, "Sn2": {"isomer_shift_mm_per_s": 1.59, "quadrupole_splitting_mm_per_s": 0.18, "Vzz_1e21_V_per_m2": 1.92, "asymmetry": 0.98}, "Sn3": {"isomer_shift_mm_per_s": 1.6, "quadrupole_splitting_mm_per_s": -0.13, "Vzz_1e21_V_per_m2": 1.48, "asymmetry": 0.72, "Vzz_axis": "along a (towards a neighbouring Cu)"}, "Sn4": {"isomer_shift_mm_per_s": 1.61, "quadrupole_splitting_mm_per_s": -0.09, "Vzz_1e21_V_per_m2": 0.99, "asymmetry": 0.86, "Vzz_axis": "along a (towards a neighbouring Cu)"}, "Sn5": {"isomer_shift_mm_per_s": 1.58, "quadrupole_splitting_mm_per_s": 0.1, "Vzz_1e21_V_per_m2": -1.11, "asymmetry": 0.51, "Vzz_axis": "along c"}}, "mean_isomer_shift_mm_per_s": 1.6}, "structure": {"cell": {"a": 5.496, "b": 47.866, "c": 4.269}, "sites": [["Cu", "4c", 0, 0.0301, 0.25], ["Cu", "4c", 0, 0.1291, 0.25], ["Cu", "4c", 0, 0.2295, 0.25], ["Cu", "4c", 0, 0.3298, 0.25], ["Cu", "4c", 0, 0.4306, 0.25], ["Cu", "8g", 0.2366, 0.9843, 0.25], ["Cu", "8g", 0.2429, 0.5843, 0.25], ["Cu", "8g", 0.2451, 0.6845, 0.25], ["Cu", "8g", 0.2464, 0.7846, 0.25], ["Cu", "8g", 0.2486, 0.8845, 0.25], ["Sn", "4c", 0, 0.534, 0.25], ["Sn", "4c", 0, 0.6345, 0.25], ["Sn", "4c", 0, 0.7346, 0.25], ["Sn", "4c", 0, 0.8344, 0.25], ["Sn", "4c", 0, 0.9335, 0.25]], "relaxed_in": "r²SCAN", "starting_structure": "a measured one from the Crystallography Open Database"}, "ground_state": {"method": "r²SCAN", "program": "dft", "energy_above_hull_meV_per_atom": 31, "magnetic_order": "none"}, "notes_on_the_results": {"notes": ["At Sn1, a coarser mesh of k-points changes the quadrupole splitting by 0.04 mm/s.", "At Sn2 the asymmetry is so near 1 that the quadrupole splitting and Vzz have no sign.", "At Sn3, a coarser mesh of k-points changes the quadrupole splitting by 0.01 mm/s.", "At Sn4, a coarser mesh of k-points changes the quadrupole splitting by 0.03 mm/s.", "At Sn5, a coarser mesh of k-points changes the quadrupole splitting by 0.03 mm/s.", "By Löwdin's projections, Sn1's valence shell holds 1.56 s and 3.41 p electrons, of which the p orbital along the axis of Vzz holds 1.17 electrons, and the two across it 1.12 each on average; Sn2's valence shell holds 1.53 s and 3.44 p electrons, of which the p orbital along the axis of Vzz holds 1.16 electrons, and the two across it 1.14 each on average; Sn3's valence shell holds 1.54 s and 3.42 p electrons, of which the p orbital along the axis of Vzz holds 1.11 electrons, and the two across it 1.16 each on average. These counts move charge from anions to cations, so they compare only between sites with like neighbours, and to about 0.03 electron. So small an imbalance says little about the gradient. In a few test crystals an s electron was worth about +3.6 mm/s of shift, and a p electron −0.4."]}, "run_times": {"this_property": ["r²SCAN single point with electric field gradients, 2 runs (40 atoms): 35 s (90 k-points) and 56 s (192 k-points) on 16 vCPUs (AMD EPYC).", "r²SCAN single point (40 atoms, 196 k-points): 1.7 min on 16 vCPUs (AMD EPYC).", "Together these used 52 vCPU-minutes."]}}